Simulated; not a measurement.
{"formula": "CoGeOS", "space_group": "P2_1/m", "property": "band gap", "method": {"name": "HSE06, without phonons or spin–orbit coupling", "program": "dft", "known_error": "In our tests on 44 magnetic insulators of 3d metals, HSE06 missed the measured gap, mostly an edge of absorption, by 0.7 eV on average, and was usually too wide."}, "notes": ["Whether the gap is direct is judged in the zone of the magnetic cell, which is twice as large as the crystal's primitive cell and folds its bands.", "HSE06 can hold up moments and open a false gap in a compound that is really a metal, as many with one d electron or a mixed valence are.", "The remaining notes are on the crystal's structure and ground state.", "r²SCAN+rVV10 can choose the wrong magnetic order, or give one to a crystal that really has none."], "structure": {"cell": {"a": 3.462, "b": 3.342, "c": 11.817, "beta": 92.03}, "sites": [["Co", "2e", 0.2149, 0.25, 0.0698], ["Ge", "2e", 0.7612, 0.25, 0.5921], ["O", "2e", 0.2504, 0.25, 0.5035], ["S", "2e", 0.2606, 0.25, 0.8815]], "relaxed_in": "r²SCAN+rVV10", "starting_structure": "a calculated one from the Open Quantum Materials Database"}, "values": {"band_gap_eV": 0.94, "gap_type": "indirect", "least_direct_gap_eV": 1.22}, "ground_state": {"method": "r²SCAN+rVV10", "program": "dft", "energy_above_hull_meV_per_atom": 370, "band_gap_eV": 0.5, "magnetic_order": "antiferromagnetic"}, "notes_on_the_results": {"notes": ["The remaining notes are on the crystal's structure and ground state.", "The crystal's relaxation began in space group P4/nmm with 8 atoms in the primitive cell, and didn't keep that symmetry."]}, "run_times": {"this_property": ["HSE06 single point with band energies (16 atoms, 30 k-points, bands at 10 k-points, spin-polarised): 1.7 min on 16 vCPUs (AMD EPYC).", "PBEsol+U single point, 2 runs (16 atoms, 15 k-points, spin-polarised): 13 to 14 s each on 4 vCPUs (AMD EPYC).", "PBEsol+U search for the lowest filling of the orbitals (16 atoms, 15 k-points, spin-polarised, light settings): 2.1 min on 4 vCPUs (AMD EPYC).", "HSE06 single point with band energies, with its SCF unconverged, 2 runs (16 atoms, 30 k-points, bands at 10 k-points, spin-polarised): 1.8 to 2.9 min each on 16 vCPUs (AMD EPYC).", "Together these used 1.8 vCPU-hours."]}}